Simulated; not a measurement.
{"formula": "Na2UF6", "space_group": "Immm", "property": "refractive index and optical absorption", "method": {"name": "r²SCAN+U by independent particles, moved to HSE06's gap, without excitons, local fields, phonons or spin–orbit coupling", "program": "dft", "known_error": "We have no test on magnets, and in our tests on 54 other crystals with direct gaps over 1.2 eV, it missed the refractive index measured below the gap by 3% on average."}, "notes": ["In a magnet one shift for all transitions is crude, and those within an ion's own shell, which colour many such crystals, are missing. With uranium, spin–orbit coupling could lower the edge by anything from almost nothing to about 1.2 eV, and no value from this spectrum is corrected for that. If p, d or f levels of uranium form a band edge, spin–orbit coupling mixes them, which can brighten a weak or forbidden transition, though not one that parity forbids, and can shrink the spread between polarisations. r²SCAN+U misplaces the f levels of uranium, so the transitions from or to them are unreliable.", "Spin–orbit coupling, which is left out, splits a partly filled f shell, and may change the gap and this spectrum markedly.", "The onsets share the error of HSE06's gap. We have no test on such magnets, and in our tests on four magnetic dioxides of actinides HSE06 missed the measured gap by 0.3 eV on average.", "The remaining notes are on the crystal's structure and ground state.", "A real form can lie above another if it is made at high pressure or temperature. DFT can also misrank two forms, as r²SCAN puts rutile above anatase, and hcp Co above bcc.", "The ground state's moments on uranium are the spins alone, without the orbital moments that spin–orbit coupling brings. The real moments on uranium, and their order, may be quite different, or they may vanish.", "In our tests on UO₂, CeO₂ and CeF₃, the gap in r²SCAN+U was about 1 to 3 eV too narrow (against the measured gaps in Chen and Kaltsoyannis, J. Phys. Chem. C 126, 11426, 2022; Lukens et al., Chemical Science, 2023; and Itoh et al., Journal of Luminescence, 2009).", "With spin–orbit coupling a gap in r²SCAN+U is usually too narrow, so it needn't be nearer the real one than the gap without.", "r²SCAN+U can choose the wrong magnetic order, or give one to a crystal that really has none."], "caution": "Some of these results are doubtful; see the notes after them.", "structure": {"cell": {"a": 4.044, "b": 5.514, "c": 11.193}, "sites": [["Na", "4i", 0, 0, 0.3302], ["U", "2a", 0, 0, 0], ["F", "4h", 0, 0.2709, 0.5], ["F", "8l", 0, 0.2468, 0.1552]], "relaxed_in": "r²SCAN+U (U = 1 eV on uranium)", "starting_structure": "a calculated one from the Materials Project"}, "values": {"refractive_index_at_long_wavelengths": 1.49, "electronic_permittivity": 2.23, "refractive_index_at_589_nm": 1.5, "refractive_index_at_589_nm_by_polarisation": {"along a": 1.49, "along b": 1.5, "along c": 1.52}, "birefringence_at_long_wavelengths": 0.03, "birefringence_at_589_nm": 0.03, "abbe_number": 69, "onset_of_direct_absorption_at_1_per_μm_eV": 4.88, "onset_above_band_gap_eV": 1.25, "onset_of_direct_absorption_at_10_per_μm_eV": 6.9, "direct_absorption_at_589_nm_per_μm": 0, "efficiency_of_an_ideal_solar_cell_0.5_μm_thick_by_direct_absorption_percent": 0.0}, "ground_state": {"method": "r²SCAN+U", "program": "dft", "energy_above_hull_meV_per_atom": 12, "magnetic_order": "antiferromagnetic"}, "notes_on_the_results": {"notes": ["Every transition is moved up by 1.55 eV, which makes the least direct gap 3.63 eV, as in HSE06. That is also its band gap.", "The transition across r²SCAN+U's least direct gap is forbidden or nearly so: its Kane energy 2|p|²/m is under 0.01 eV. No transition at that point up to 3.0 eV higher has a mean Kane energy of 1 eV.", "Direct absorption that is under 1 per μm, but can still matter in a thick piece, begins at the least direct gap of 3.63 eV.", "Some polarisation reaches 1 per μm at 4.86 eV, but from 4.98 to 5.79 eV none does, and only at 7.13 eV do they all. By axis, it is first reached at 4.86 eV along a, 7.13 eV along b and 6.85 eV along c. In between, the strongest absorption falls back to 0.00 per μm, at 5.17 eV.", "Up to 11 eV, the mean ε₂, smoothed by 0.1 eV, has peaks of 0.12 at 4.9 eV, 0.61 at 7.2 eV and 1.2 at 9.3 eV.", "A weaker band lies below the main absorption, and the onset at 1 per μm may be either's.", "The remaining notes are on the crystal's structure and ground state.", "The crystal lies 12 meV per atom above another structure of this formula, a measured one (COD 1001038) in space group P3."]}, "run_times": {"this_property": ["HSE06 single point with band energies, 2 runs (18 atoms, 30 k-points, bands at 4 k-points, spin-polarised): 4.1 min each on 16 vCPUs (AMD EPYC).", "PBEsol+U single point, 2 runs (18 atoms, 18 k-points, spin-polarised): 8 to 14 s each on 4 vCPUs (AMD EPYC).", "PBEsol+U search for the lowest filling of the orbitals (18 atoms, 18 k-points, spin-polarised, light settings): 52 s on 4 vCPUs (AMD EPYC).", "r²SCAN+U single point with independent-particle optics, 2 runs (18 atoms, 216 k-points, spin-polarised): 32 s (1 k-point for the optics, 50 empty bands) and 18 min (78 empty bands, k·p interpolation between the k-points) on 16 vCPUs (AMD EPYC).", "Together these used 7.1 vCPU-hours."]}}